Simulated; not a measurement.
{"formula": "ScAlN2", "space_group": "Pmc2_1", "property": "self-trapping of a carrier as a small polaron", "of": {"carrier": "hole"}, "method": {"name": "r²SCAN supercell at one k-point, searched from several distortions in PBEsol, with the carrier's self-interaction avoided by taking its energy from an orbital of the distorted, neutral cell and its forces from a run with a twentieth of it, and corrected for the cell's size", "program": "VASP 6.6.1, with our DFT code for the permittivities, and pydefect 0.10.1 for the correction", "known_error": "In 34 cases in oxides and halides, of which only three were free holes, it agreed with measurement on whether a carrier traps itself."}, "notes": ["A starting distortion around a single atom was calculated for N, and for no other element.", "The remaining notes are on the crystal's structure and ground state.", "The gap in r²SCAN is typically 20 to 30% too narrow, by our tests."], "caution": "Some of these results are doubtful; see the notes after them.", "structure": {"cell": {"a": 3.323, "b": 5.904, "c": 4.952}, "sites": [["Sc", "2a", 0, 0.1755, 0], ["Al", "2b", 0.5, 0.3403, 0.4814], ["N", "2a", 0, 0.1831, 0.5643], ["N", "2b", 0.5, 0.3594, 0.1015]], "relaxed_in": "r²SCAN", "starting_structure": "an ordered model of a disordered alloy, made by putting other elements into a structure from the Materials Project or the Crystallography Open Database and relaxing it with the learned potential PET-OMat"}, "values": {"trapping_energy_eV": 0.0}, "ground_state": {"method": "r²SCAN", "program": "our DFT code", "energy_above_hull_meV_per_atom": 197, "magnetic_order": "none"}, "notes_on_the_results": {"notes": ["The supercell has 64 atoms, and its images lie 9.9 Å apart. In that cell, at one mean-value k-point, away from Γ, VASP relaxed two starting distortions with PBEsol, and then with r²SCAN the lowest that stayed localised and the likeliest that didn't. In r²SCAN, at that k-point, the undistorted cell's highest filled orbital is 80% on N and 20% on Sc, counting only what lies within spheres about the atoms.", "No self-trapped hole was found. Held on a single N (one with 2 Al and 3 Sc neighbours), it costs 0.06 eV more than a free hole at the valence-band top, and is on the verge of spreading out. So the trapping energy is given as 0, though that cost is within this method's error. A large polaron, wider than the cell, isn't ruled out.", "The remaining notes are on the crystal's structure and ground state.", "Another structure of this formula, one from the Materials Project in space group Pna2_1, lies 20 meV per atom below the crystal."]}, "run_times": {"this_property": ["Our DFT code, r²SCAN single point (8 atoms, 90 k-points): 6 s on 4 vCPUs (Intel Xeon).", "Our DFT code, r²SCAN DFPT Γ-point phonons, permittivity and Born charges with their ground state (8 atoms, 90 k-points, further k-points of its own for the field's response): 10 s on 16 vCPUs (AMD EPYC).", "pydefect, finite-size charge corrections, 4 runs: 2 to 3 s each on 4 vCPUs (Intel Xeon), summing to 9 s."]}}